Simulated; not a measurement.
{"material": "amorphous Hf₅₃Lu₄₇ oxide", "family": "amorphous high-κ oxides", "design": {"base": "Hf", "second": "Lu", "second_percent": 47, "third": null, "third_percent": 0, "fourth": null, "fourth_percent": 0, "nitrogen": 0}, "nominal_atomic_percent": {"Hf": 19.17, "Lu": 17.0, "O": 63.83}, "method": "One cell of this glass, which learned potentials quenched from the melt and DFT then relaxed. One cell's values scatter about the glass's. Springs kept the hot anions from pairing. So fast a quench leaves more disorder than a real glass has, and the composition may really crystallise or unmix. VASP then calculated the cells in r²SCAN+rVV10 at one k-point, without spin. A cell counts as relaxed if no force is over 0.15 eV/Å. A learned potential proposes how the ions follow a strain or a field, and directions in which it slides are pinned. That can leave one cell's modulus a fifth too high. The moduli are Voigt's averages, an upper bound. Neighbours are counted within 1.32 times the cation's usual distance to its three nearest anions, and their means are over the cations. The mean bond length averages each kind of bond's median. The formation energy is from the elements' crystals and molecules, whose runs had their own cutoff and k-meshes, with no correction. The electrons' responses are plain r²SCAN's. The spectrum is of independent electrons on a finer mesh, with the empty bands raised by HSE06's shift. Tauc's line is fitted where α is 30,000 to 200,000 per cm, and no gap is given where it ends well below the cells' lowest transitions. The index is at 633 nm, from ε∞ in a finite field, with that spectrum's dispersion.", "check_against_measurements": {"summary": "Against measurements on dense films and bulk glasses of oxides and oxynitrides, this method's mean error, and its root-mean-square error in a change, were: density 1% low and 5% (45 cases); Young's modulus 18% low and 21% (29 cases); index 1% high and 3% (34 cases); dielectric constant κ 3% low and 37% (76 cases); Tauc gap 13% low and 23% (31 cases, and 1 with no value). Over amorphous materials of all sorts, they were 1% high and 2% for 50 bond lengths, and 1% high and 13% for 53 coordination numbers. No formation energy or thermal conductivity was compared.", "properties": {"density": {"bar": "met", "least_change_taken_as_resolved": "12%"}, "Young's modulus": {"bar": "missed, with an error in a change of 21% (23% among films), against a bar of 11% and 64% for predicting no change", "least_change_taken_as_resolved": "26%"}, "refractive index": {"bar": "missed, with an error in a change of 4.1% among films, against a bar of 3.5% and 19% for predicting no change", "least_change_taken_as_resolved": "7%"}, "dielectric constant κ": {"bar": "missed, with an error in a change of 37% (45% among films), against a bar of 15% and 90% for predicting no change", "least_change_taken_as_resolved": "57%"}, "Tauc gap": {"bar": "missed, with an error in a change of 23%, against a bar of 9% and 39% for predicting no change", "least_change_taken_as_resolved": "26%"}, "mean bond length": {"bar": "missed, with an error in a change of 2.7% among films, against a bar of 2% and 22% for predicting no change", "least_change_taken_as_resolved": "4%"}, "mean coordination number": {"bar": "missed, with an error in a change of 13% (15% among films), against a bar of 10% and 69% for predicting no change", "least_change_taken_as_resolved": "17%"}}}, "atoms_in_the_cell": {"Hf": 19, "Lu": 18, "O": 65}, "density_g_per_cm3": 9.113, "youngs_modulus_gpa": 116.978, "mean_coordination": 6.108, "mean_bond_length_angstrom": 2.161, "formation_energy_ev_per_atom": -3.745, "bulk_modulus_gpa": 125.92, "shear_modulus_gpa": 43.481, "failures": [], "structure_from_the_learned_potential": {"cubic_cell_side_angstrom": 11.147, "positions_angstrom": {"Hf": [[3.429, 3.386, 0.251], [5.432, 9.665, 9.08], [3.883, 8.662, 0.896], [11.089, 8.462, 0.935], [0.249, 4.235, 10.323], [10.942, 11.036, 6.793], [1.555, 0.46, 0.933], [6.805, 10.738, 0.546], [7.407, 5.473, 4.407], [8.338, 0.95, 8.364], [7.317, 2.256, 2.783], [6.828, 0.511, 5.721], [10.41, 7.59, 4.098], [1.847, 9.49, 3.792], [9.131, 2.939, 5.472], [9.99, 9.618, 9.624], [0.971, 3.467, 6.517], [11.056, 7.071, 7.933], [3.101, 0.269, 6.118]], "Lu": [[9.86, 1.428, 11.1], [4.365, 3.115, 5.405], [7.344, 4.165, 10.697], [5.377, 1.958, 8.562], [5.033, 8.448, 6.162], [1.776, 1.536, 9.031], [9.501, 4.93, 1.902], [9.733, 11.038, 2.991], [7.028, 8.744, 3.263], [1.488, 2.932, 3.224], [4.399, 0.549, 2.771], [8.291, 8.546, 6.524], [2.351, 6.309, 5.929], [7.782, 7.305, 10.19], [6.228, 5.509, 7.281], [2.144, 9.281, 8.831], [1.936, 5.928, 1.652], [5.307, 5.174, 2.119]], "O": [[10.139, 7.39, 6.097], [4.007, 9.842, 7.541], [8.98, 8.974, 4.31], [0.447, 4.246, 1.807], [2.5, 2.164, 6.902], [4.379, 6.485, 6.391], [0.453, 1.092, 2.581], [1.477, 7.569, 4.326], [6.625, 11.135, 7.9], [5.903, 1.476, 4.158], [1.831, 7.527, 7.624], [10.738, 5.866, 9.5], [6.407, 8.894, 10.766], [3.557, 9.747, 4.856], [8.085, 4.574, 6.147], [9.061, 8.086, 8.58], [3.093, 1.431, 4.362], [2.166, 10.927, 10.313], [0.844, 2.089, 10.978], [6.985, 7.007, 5.672], [10.529, 1.905, 6.705], [6.53, 9.728, 5.173], [3.243, 4.288, 2.256], [6.933, 5.612, 9.199], [2.121, 4.87, 10.919], [5.455, 0.173, 10.198], [5.203, 3.68, 7.287], [2.756, 10.284, 2.125], [10.359, 0.507, 8.935], [2.459, 4.227, 5.192], [6.38, 8.336, 7.862], [10.928, 6.783, 2.013], [11.054, 9.32, 7.818], [0.666, 3.343, 8.615], [6.039, 1.221, 1.537], [3.063, 1.759, 1.503], [4.906, 1.097, 6.466], [6.552, 6.717, 2.981], [11.124, 9.285, 2.883], [9.593, 3.552, 11.0], [8.499, 1.149, 4.414], [8.355, 11.006, 10.246], [5.159, 4.204, 0.11], [8.896, 10.693, 6.75], [4.104, 6.854, 1.522], [1.944, 8.107, 1.176], [8.291, 5.888, 0.456], [5.35, 9.747, 1.971], [0.489, 8.495, 10.075], [11.073, 3.355, 4.767], [0.915, 10.649, 5.13], [8.779, 1.416, 1.717], [7.729, 2.031, 6.744], [9.31, 8.495, 0.042], [10.848, 10.616, 0.521], [7.394, 2.341, 9.442], [5.724, 4.311, 4.152], [8.565, 3.697, 3.701], [9.159, 6.165, 3.674], [7.145, 3.914, 1.722], [3.859, 8.692, 10.052], [0.619, 5.398, 6.856], [8.056, 10.065, 2.016], [1.714, 11.073, 7.595], [3.596, 2.373, 9.67]]}}, "structure_relaxed_by_dft": {"cubic_cell_side_angstrom": 11.137, "positions_angstrom": {"Hf": [[3.404, 3.342, 0.248], [5.451, 9.675, 9.079], [3.9, 8.629, 0.871], [11.088, 8.395, 0.871], [0.259, 4.213, 10.325], [10.88, 11.051, 6.756], [1.629, 0.409, 0.902], [6.831, 10.708, 0.559], [7.38, 5.511, 4.4], [8.358, 1.009, 8.387], [7.353, 2.237, 2.818], [6.85, 0.535, 5.765], [10.403, 7.596, 4.078], [1.78, 9.533, 3.779], [9.089, 2.992, 5.526], [9.994, 9.626, 9.598], [0.956, 3.465, 6.524], [11.02, 7.077, 7.944], [3.16, 0.291, 6.151]], "Lu": [[9.926, 1.387, 0.029], [4.358, 3.126, 5.402], [7.343, 4.147, 10.71], [5.385, 1.994, 8.58], [5.029, 8.479, 6.138], [1.748, 1.495, 8.988], [9.499, 4.887, 1.915], [9.765, 11.007, 3.117], [7.048, 8.732, 3.268], [1.496, 2.902, 3.235], [4.44, 0.508, 2.797], [8.319, 8.553, 6.525], [2.312, 6.311, 5.881], [7.773, 7.293, 10.176], [6.187, 5.551, 7.281], [2.179, 9.241, 8.794], [1.944, 5.922, 1.653], [5.282, 5.136, 2.133]], "O": [[10.138, 7.349, 6.064], [4.034, 9.888, 7.55], [9.016, 9.027, 4.336], [0.455, 4.19, 1.801], [2.487, 2.152, 6.893], [4.34, 6.517, 6.354], [0.513, 1.003, 2.54], [1.472, 7.584, 4.266], [6.633, 0.031, 7.936], [5.906, 1.523, 4.192], [1.794, 7.561, 7.536], [10.726, 5.836, 9.502], [6.401, 8.883, 10.776], [3.464, 9.749, 4.891], [8.041, 4.647, 6.176], [9.059, 8.036, 8.561], [3.084, 1.381, 4.366], [2.208, 10.884, 10.255], [0.92, 2.081, 10.986], [6.944, 7.086, 5.622], [10.46, 1.946, 6.765], [6.491, 9.783, 5.133], [3.224, 4.232, 2.271], [6.873, 5.599, 9.22], [2.128, 4.856, 10.91], [5.463, 0.172, 10.233], [5.165, 3.719, 7.287], [2.78, 10.204, 2.112], [10.381, 0.519, 8.931], [2.421, 4.204, 5.168], [6.392, 8.349, 7.855], [10.948, 6.731, 1.985], [10.945, 9.33, 7.741], [0.677, 3.334, 8.615], [6.102, 1.187, 1.579], [3.136, 1.691, 1.485], [4.925, 1.135, 6.5], [6.509, 6.71, 2.96], [11.108, 9.225, 2.792], [9.597, 3.516, 11.003], [8.49, 1.193, 4.476], [8.38, 11.03, 10.266], [5.149, 4.14, 0.131], [8.818, 10.74, 6.742], [4.082, 6.833, 1.547], [1.953, 8.073, 1.007], [8.308, 5.876, 0.46], [5.368, 9.705, 1.991], [0.461, 8.415, 9.943], [11.046, 3.3, 4.768], [0.604, 10.619, 4.992], [8.874, 1.443, 1.819], [7.693, 2.095, 6.787], [9.294, 8.507, 0.02], [10.933, 10.542, 0.417], [7.378, 2.358, 9.465], [5.69, 4.365, 4.188], [8.534, 3.744, 3.754], [9.095, 6.242, 3.615], [7.155, 3.905, 1.758], [3.891, 8.648, 10.012], [0.597, 5.384, 6.866], [8.094, 10.081, 2.033], [1.681, 11.013, 7.497], [3.567, 2.352, 9.654]]}}, "run_times": ["melt and quench on the learned potential PET-MAD-S 1.6 (with VASP's single points, to correct its pressure), 6 runs (97 to 102 atoms): 7,637 to 9,762 s each on 4 vCPUs (AMD EPYC).", "r²SCAN+rVV10 relaxation in VASP, 6 runs (97 to 102 atoms): 2,198 to 4,480 s each on 16 vCPUs (AMD EPYC).", "r²SCAN response to a field in VASP, 4 runs (97 to 102 atoms): 3,892 to 5,695 s each on 16 vCPUs (AMD EPYC).", "r²SCAN+rVV10 force constants in VASP, 4 runs (97 to 102 atoms): 973 to 1,877 s each on 16 vCPUs (AMD EPYC, Intel Xeon).", "r²SCAN+rVV10 elastic constants in VASP, 6 runs (97 to 102 atoms): 1,584 to 3,346 s each on 16 vCPUs (AMD EPYC, Intel Xeon).", "HSE06 levels in VASP, 4 runs (97 to 102 atoms): 506 to 715 s each on 16 vCPUs (AMD EPYC).", "r²SCAN optical spectrum in VASP, 4 runs (97 to 102 atoms): 865 to 2,036 s each on 16 vCPUs (AMD EPYC, Intel Xeon)."]}